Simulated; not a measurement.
{"formula": "TlAgCa2Br6", "space_group": "R3", "property": "effective masses", "method": {"name": "r²SCAN+rVV10 without spin–orbit coupling or phonons, as the bare bands' conductivity masses, averaged over each edge's carriers at 300 K", "program": "The DFT code and BoltzTraP2 26.3.1"}, "notes": ["A carrier's mass is the harmonic mean over directions.", "The distance to the next band is the least at one k-point, among the states within 0.1 eV of the edge.", "Spin–orbit coupling on its heavy atoms can change the masses markedly.", "Coordinates of k are in the reciprocal axes of the conventional cell.", "The remaining notes are on the crystal's structure and ground state.", "r²SCAN+rVV10 puts Cu's and Ag's filled d levels too high, so such a compound's gap is typically 1 to 2 eV too narrow, and can close.", "With spin–orbit coupling a gap in r²SCAN+rVV10 is usually too narrow, so it needn't be nearer the real one than the gap without."], "caution": "Some of these results are doubtful; see the notes after them.", "values": {"electron_mass_mₑ": 0.86, "electron_masses_by_direction_mₑ": {"in the ab plane": 0.64, "along c": 3.0}, "electron_density_of_states_mass_mₑ": 0.99, "effective_density_of_conduction_states_at_300_K_per_cm3": 2.5e+19, "conduction_bottom_at": "zone-boundary point k = (0, 0, 1.5)", "distance_to_the_next_conduction_band_eV": 1.04, "hole_mass_mₑ": 4.2, "hole_masses_by_direction_mₑ": {"in the ab plane": 4.5, "along c": 3.8}, "hole_density_of_states_mass_mₑ": 9.7, "effective_density_of_valence_states_at_300_K_per_cm3": 7.5e+20, "valence_top_at": "near k = (0.29, −0.19, 1.33)", "distance_to_the_next_valence_band_eV": 0.08}, "structure": {"cell": {"a": 7.48, "c": 19.711}, "sites": [["Tl", "3a", 0, 0, 0], ["Ag", "3a", 0, 0, 0.4799], ["Ca", "3a", 0, 0, 0.282], ["Ca", "3a", 0, 0, 0.7924], ["Br", "9b", 0.0076, 0.3496, 0.5419], ["Br", "9b", 0.0127, 0.5998, 0.0442]], "relaxed_in": "r²SCAN+rVV10", "starting_structure": "a calculated one from the Alexandria database"}, "ground_state": {"method": "r²SCAN+rVV10", "program": "dft", "energy_above_hull_meV_per_atom": 51, "magnetic_order": "none"}, "notes_on_the_results": {"on_the_method": {"known_error": "We have no test on bands as narrow as its holes', whose masses depend strongly on the functional, and whose real carriers often hop as small polarons."}}, "run_times": {"this_property": ["r²SCAN+rVV10 single point with band energies, 2 runs (10 atoms, 3×3×3 k-mesh): 8 s (bands at 1 k-point) and 21 s (bands at 35 k-points) on 4 vCPUs (Intel Xeon).", "r²SCAN+rVV10 single point with band energies, 4 runs (10 atoms, 3×3×3 k-mesh): from 12 s to 36 s (both of those: bands at 320 k-points) on 16 vCPUs, summing to 82 s.", "BoltzTraP2, band interpolation and Boltzmann transport (10 atoms, 4 bands, 340 irreducible k-points): 3 s on 4 vCPUs (AMD EPYC).", "Together these used 24 vCPU-minutes."]}}